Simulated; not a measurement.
{"pair": "P–Co", "atomic_numbers": [15, 27], "series": ["Short-range repulsion between P and another atom", "Short-range repulsion between Co and another atom"], "about": "The energy of two neutral atoms as they're pushed together, over that of the separate atoms in the same method. It sets how an ion scatters and slows in plasma etching, sputtering and implantation. Each value is that of the lowest electronic state found with the nuclei at rest. A real collision can be too fast to stay in that state, and can eject electrons, and in a solid the neighbours change the last few eV.", "method": "All-electron calculations in PySCF, spin-unrestricted, with scalar relativity (spin-free X2C), Gaussian nuclei, density fitting and no spin–orbit coupling. The basis is Dyall's uncontracted all-electron triple-zeta one, to which we added even-tempered diffuse functions, and d and f functions in its gaps. It has no counterpoise correction. Of the functionals, r²SCAN is the main one, and only ωB97M-V has a term for dispersion.", "search": "At each distance r²SCAN searched the spins and the numbers of filled σ, π, δ and φ orbitals, in the like double-zeta basis, with real orbitals and the symmetry C2v. It moved one electron at a time, tried the neighbouring distances' configurations and orbitals, and tried opposite spins on the two atoms. The other methods ranked up to twelve of its configurations within 2 eV of its lowest, in that basis. Its own lowest few and each of theirs were then run in the triple-zeta basis, where each method gives its lowest. They all start from r²SCAN's orbitals, so they can miss a state that it puts higher or lacks, as where Hartree–Fock would part the two spins further, or slide into another of the same symmetry. No solution's stability was tested, so one may be a saddle point, and too high. For each free atom, up to eight within 2 eV were run in every method. A d-block atom was also run from every high-spin filling of its s and d orbitals, and of their hybrids. Under about 100 eV, Hartree–Fock then made a like search of its own for the pair, and gives the lower of its two results. MP2 and CCSD(T) weren't run on that search's states.", "correlated_methods": "CCSD(T) is unrestricted MP2 in the triple-zeta basis, plus the difference between CCSD(T) and MP2 in the double-zeta one, without its highest empty orbitals. For the pair it's the lowest over the configurations that are lowest in r²SCAN, ωB97M-V or MP2. A run with an amplitude over 0.6 has broken down, and isn't counted, for the pair or for an atom. CCSD(T) also needs the same Hartree–Fock determinant in both bases. So under 100 eV it isn't given where a jump in the difference between their MP2 correlation energies suggests otherwise, as at about 0.2% of points. MP2 and CCSD(T) correlate the outer 30 of the 42 electrons, and are given only at distances where a gap still lies between those and the rest. In MP2 tests of four heavy pairs that freeze shallow shells, that raised the repulsion by up to 4% at 20 to 110 eV, and by up to 16% at a few eV.", "formulas": "ZBL, Kr–C and Molière aren't calculations of this pair. They're the general screened Coulomb formulas that simulators of sputtering and implantation use, with the last two on Firsov's screening length, as in SDTrimSP's manual (Mutzke et al., report IPP 2019-02).", "numerical_checks": "A sample of 89 pairs was searched again, about twice as widely. Atoms with open d shells are the hardest to search, and there is one such atom in 39 of those pairs, and two in 14. Of the sample's 1845 distances, the second search was over 0.05 eV lower at 5 (at worst by 0.08 eV, for Mg–La at 2.2 Å, or 4% of its energy of 2.11 eV), and the first at 4 (at worst by 0.12 eV, for Br–Zr at 2 Å, or 7.1% of its energy of -1.67 eV). At 24 test geometries of 12 pairs, a much finer grid, exact integrals on the same density, and dropping fewer nearly dependent functions each moved r²SCAN's repulsion by at most 0.004 eV, and at most 0.7%.", "lab_check": "This sort of pair hasn't been checked against measurements, which we have only for pairs of noble gases. Pairs of noble gases missed our check against 26 curves of 14 pairs, which were fitted to the scattering of fast beams between 1954 and 1974, and mostly come from one review (Leonas, Sov. Phys. Usp. 15, 266 (1973)). At the middles of those curves, from 0.4 to 78 eV, r²SCAN's closest approach is off by a mean 5.4% (the mark was 5%, the signed mean is +3.7% and the worst 13%), CCSD(T)'s by 5.4% and the ZBL formula's by 9.7%. In its changes between pairs, of a mean 0.61 Å, r²SCAN is off by 21% (the mark was a third), with the right sign in 219 of the 222 over 0.1 Å.", "doubts": ["CCSD(T) puts the free Co atom's configuration that is lowest in r²SCAN 0.6 eV over another. So the two methods' curves end in unlike atoms, and r²SCAN's last few eV are less sure, as are the formulas' errors against them.", "Some of these results are doubtful; see the notes after them."], "free_atoms_in_r²SCAN": {"P": {"spin": 3, "highest_filled_level_eV": -6.68}, "Co": {"spin": 3, "highest_filled_level_eV": -4.22}}, "energies_eV": [{"distance_Å": 0.2, "r²SCAN": 7737.5, "LDA": 7721.2, "PBE0": 7733.9, "ωB97M-V": 7738.1, "Hartree–Fock": 7741.9, "MP2": 7737.5, "CCSD(T)": 7737.7, "ZBL": 7689.3, "Kr–C": 7837.2, "Molière": 7575.8}, {"distance_Å": 0.25, "r²SCAN": 4901.7, "LDA": 4888.3, "PBE0": 4899.3, "ωB97M-V": 4902.7, "Hartree–Fock": 4907.9, "MP2": 4903.8, "CCSD(T)": 4904.0, "ZBL": 4792.1, "Kr–C": 4949.8, "Molière": 4862.1}, {"distance_Å": 0.3, "r²SCAN": 3199.5, "LDA": 3188.8, "PBE0": 3197.5, "ωB97M-V": 3200.4, "Hartree–Fock": 3203.3, "MP2": 3200.0, "CCSD(T)": 3200.2, "ZBL": 3157.5, "Kr–C": 3306.5, "Molière": 3329.0}, {"distance_Å": 0.35, "r²SCAN": 2171.0, "LDA": 2161.4, "PBE0": 2169.8, "ωB97M-V": 2172.0, "Hartree–Fock": 2176.5, "MP2": 2172.0, "CCSD(T)": 2172.4, "ZBL": 2167.8, "Kr–C": 2297.8, "Molière": 2386.2}, {"distance_Å": 0.4, "r²SCAN": 1513.1, "LDA": 1504.3, "PBE0": 1512.2, "ωB97M-V": 1514.1, "Hartree–Fock": 1519.8, "MP2": 1514.2, "CCSD(T)": 1514.9, "ZBL": 1537.0, "Kr–C": 1645.0, "Molière": 1768.3}, {"distance_Å": 0.45, "r²SCAN": 1083.4, "LDA": 1075.3, "PBE0": 1082.5, "ωB97M-V": 1084.3, "Hartree–Fock": 1090.0, "MP2": 1084.2, "CCSD(T)": 1085.2, "ZBL": 1118.4, "Kr–C": 1205.8, "Molière": 1342.9}, {"distance_Å": 0.5, "r²SCAN": 795.3, "LDA": 788.2, "PBE0": 794.5, "ωB97M-V": 796.0, "Hartree–Fock": 801.0, "MP2": 795.6, "CCSD(T)": 796.5, "ZBL": 831.4, "Kr–C": 901.1, "Molière": 1038.8}, {"distance_Å": 0.6, "r²SCAN": 459.5, "LDA": 454.2, "PBE0": 459.0, "ωB97M-V": 459.9, "Hartree–Fock": 464.5, "MP2": 459.6, "CCSD(T)": 460.4, "ZBL": 483.4, "Kr–C": 527.4, "Molière": 646.5}, {"distance_Å": 0.7, "r²SCAN": 269.2, "LDA": 265.0, "PBE0": 269.3, "ωB97M-V": 270.1, "Hartree–Fock": 275.1, "MP2": 269.3, "CCSD(T)": 270.4, "ZBL": 296.0, "Kr–C": 324.3, "Molière": 417.0}, {"distance_Å": 0.8, "r²SCAN": 152.8, "LDA": 149.0, "PBE0": 153.2, "ωB97M-V": 153.8, "Hartree–Fock": 159.5, "MP2": 151.9, "CCSD(T)": 153.9, "ZBL": 188.3, "Kr–C": 207.2, "Molière": 275.5}, {"distance_Å": 0.9, "r²SCAN": 87.93, "LDA": 84.56, "PBE0": 88.46, "ωB97M-V": 88.91, "Hartree–Fock": 95.06, "MP2": 86.61, "CCSD(T)": 89.04, "ZBL": 123.4, "Kr–C": 136.3, "Molière": 185.2}, {"distance_Å": 1.0, "r²SCAN": 52.3, "LDA": 49.2, "PBE0": 52.89, "ωB97M-V": 53.18, "Hartree–Fock": 59.73, "MP2": 50.11, "CCSD(T)": 53.09, "ZBL": 82.84, "Kr–C": 91.83, "Molière": 126.1}, {"distance_Å": 1.1, "r²SCAN": 32.02, "LDA": 29.11, "PBE0": 32.74, "ωB97M-V": 32.92, "Hartree–Fock": 38.62, "MP2": 29.83, "CCSD(T)": 32.9, "ZBL": 56.72, "Kr–C": 63.01, "Molière": 86.74}, {"distance_Å": 1.2, "r²SCAN": 19.38, "LDA": 16.44, "PBE0": 20.08, "ωB97M-V": 20.21, "Hartree–Fock": 25.57, "MP2": 16.8, "CCSD(T)": 19.96, "ZBL": 39.51, "Kr–C": 43.87, "Molière": 60.18}, {"distance_Å": 1.3, "r²SCAN": 11.05, "LDA": 8.166, "PBE0": 11.84, "ωB97M-V": 11.81, "Hartree–Fock": 17.37, "MP2": 8.266, "CCSD(T)": 11.56, "ZBL": 27.95, "Kr–C": 30.9, "Molière": 42.05}, {"distance_Å": 1.4, "r²SCAN": 5.688, "LDA": 2.906, "PBE0": 6.523, "ωB97M-V": 6.481, "Hartree–Fock": 12.05, "MP2": 2.776, "CCSD(T)": 6.181, "ZBL": 20.05, "Kr–C": 21.97, "Molière": 29.55}, {"distance_Å": 1.5, "r²SCAN": 2.297, "LDA": -0.393, "PBE0": 3.136, "ωB97M-V": 3.144, "Hartree–Fock": 8.55, "MP2": -0.68, "CCSD(T)": 2.758, "ZBL": 14.57, "Kr–C": 15.74, "Molière": 20.88}, {"distance_Å": 1.6, "r²SCAN": 0.105, "LDA": -2.365, "PBE0": 0.868, "ωB97M-V": 0.936, "Hartree–Fock": 5.895, "MP2": -2.704, "CCSD(T)": 0.672, "ZBL": 10.72, "Kr–C": 11.34, "Molière": 14.82}, {"distance_Å": 1.8, "r²SCAN": -2.111, "LDA": -3.902, "PBE0": -1.357, "ωB97M-V": -1.204, "Hartree–Fock": 2.651, "MP2": -1.369, "CCSD(T)": -1.018, "ZBL": 5.986, "Kr–C": 5.983, "Molière": 7.545}, {"distance_Å": 2.0, "r²SCAN": -2.699, "LDA": -3.982, "PBE0": -2.056, "ωB97M-V": -1.744, "Hartree–Fock": 0.991, "MP2": -1.922, "CCSD(T)": -1.673, "ZBL": 3.473, "Kr–C": 3.204, "Molière": 3.891}], "closest_approach": {"about": "The turning point of a head-on collision with that energy in the centre-of-mass frame, by interpolating each method's energies.", "values": [{"energy_eV": 1, "distance_Å": {"r²SCAN": 1.553, "LDA": 1.452, "PBE0": 1.592, "ωB97M-V": 1.596, "Hartree–Fock": 1.998, "MP2": 1.445, "CCSD(T)": 1.579, "ZBL": 2.505, "Kr–C": 2.383, "Molière": 2.419}, "formulas'_errors_in_%_of_r²SCAN's_distance": {"ZBL": 61.3, "Kr–C": 53.4, "Molière": 55.8}, "of_the_methods_but_Hartree–Fock": {"spread_in_%_of_r²SCAN's_distance": 9.7, "against_ZBL": "all stop the atoms closer together"}}, {"energy_eV": 3, "distance_Å": {"r²SCAN": 1.475, "LDA": 1.398, "PBE0": 1.505, "ωB97M-V": 1.505, "Hartree–Fock": 1.771, "MP2": 1.395, "CCSD(T)": 1.491, "ZBL": 2.056, "Kr–C": 2.021, "Molière": 2.079}, "formulas'_errors_in_%_of_r²SCAN's_distance": {"ZBL": 39.4, "Kr–C": 37.0, "Molière": 40.9}, "of_the_methods_but_Hartree–Fock": {"spread_in_%_of_r²SCAN's_distance": 7.5, "against_ZBL": "all stop the atoms closer together"}}, {"energy_eV": 10, "distance_Å": {"r²SCAN": 1.316, "LDA": 1.274, "PBE0": 1.33, "ωB97M-V": 1.329, "Hartree–Fock": 1.455, "MP2": 1.276, "CCSD(T)": 1.325, "ZBL": 1.623, "Kr–C": 1.639, "Molière": 1.716}, "formulas'_errors_in_%_of_r²SCAN's_distance": {"ZBL": 23.3, "Kr–C": 24.5, "Molière": 30.3}, "of_the_methods_but_Hartree–Fock": {"spread_in_%_of_r²SCAN's_distance": 4.3, "against_ZBL": "all stop the atoms closer together"}}, {"energy_eV": 30, "distance_Å": {"r²SCAN": 1.113, "LDA": 1.094, "PBE0": 1.118, "ωB97M-V": 1.119, "Hartree–Fock": 1.161, "MP2": 1.099, "CCSD(T)": 1.119, "ZBL": 1.279, "Kr–C": 1.309, "Molière": 1.396}, "formulas'_errors_in_%_of_r²SCAN's_distance": {"ZBL": 14.9, "Kr–C": 17.5, "Molière": 25.4}, "of_the_methods_but_Hartree–Fock": {"spread_in_%_of_r²SCAN's_distance": 2.2, "against_ZBL": "all stop the atoms closer together"}}, {"energy_eV": 100, "distance_Å": {"r²SCAN": 0.876, "LDA": 0.87, "PBE0": 0.877, "ωB97M-V": 0.878, "Hartree–Fock": 0.89, "MP2": 0.874, "CCSD(T)": 0.878, "ZBL": 0.952, "Kr–C": 0.978, "Molière": 1.062}, "formulas'_errors_in_%_of_r²SCAN's_distance": {"ZBL": 8.7, "Kr–C": 11.6, "Molière": 21.2}, "of_the_methods_but_Hartree–Fock": {"spread_in_%_of_r²SCAN's_distance": 1.0, "against_ZBL": "all stop the atoms closer together"}}, {"energy_eV": 300, "distance_Å": {"r²SCAN": 0.68, "LDA": 0.677, "PBE0": 0.68, "ωB97M-V": 0.681, "Hartree–Fock": 0.684, "MP2": 0.68, "CCSD(T)": 0.681, "ZBL": 0.697, "Kr–C": 0.717, "Molière": 0.779}, "formulas'_errors_in_%_of_r²SCAN's_distance": {"ZBL": 2.5, "Kr–C": 5.4, "Molière": 14.6}, "of_the_methods_but_Hartree–Fock": {"spread_in_%_of_r²SCAN's_distance": 0.5, "against_ZBL": "all stop the atoms closer together"}}, {"energy_eV": 1000, "distance_Å": {"r²SCAN": 0.4626, "LDA": 0.4614, "PBE0": 0.4625, "ωB97M-V": 0.4627, "Hartree–Fock": 0.4636, "MP2": 0.4627, "CCSD(T)": 0.4629, "ZBL": 0.4685, "Kr–C": 0.4818, "Molière": 0.508}, "formulas'_errors_in_%_of_r²SCAN's_distance": {"ZBL": 1.3, "Kr–C": 4.1, "Molière": 9.7}, "of_the_methods_but_Hartree–Fock": {"spread_in_%_of_r²SCAN's_distance": 0.3, "against_ZBL": "all stop the atoms closer together"}}, {"energy_eV": 3000, "distance_Å": {"r²SCAN": 0.308, "LDA": 0.3076, "PBE0": 0.3079, "ωB97M-V": 0.3081, "Hartree–Fock": 0.3082, "MP2": 0.308, "CCSD(T)": 0.308, "ZBL": 0.3065, "Kr–C": 0.3129, "Molière": 0.315}, "formulas'_errors_in_%_of_r²SCAN's_distance": {"ZBL": -0.5, "Kr–C": 1.6, "Molière": 2.3}, "of_the_methods_but_Hartree–Fock": {"spread_in_%_of_r²SCAN's_distance": 0.2, "against_ZBL": "all stop the atoms farther apart"}}]}, "momentum_transfer_cross_section": {"about": "The classical scattering integral of 1 − cos θ over the impact area, at that energy in the centre-of-mass frame, by our own quadrature. A calculated curve counts only where it's positive, so the pair's attraction is left out. The nuclear stopping is the energy that the moving atom loses to one at rest, integrated over the impact area, and so is that area times half its loss in a head-on collision. It's for the elements' mean masses, and leaves out electronic stopping.", "values": [{"energy_eV": 100, "area_Å²": {"r²SCAN": 2.82, "LDA": 2.77, "PBE0": 2.83, "ωB97M-V": 2.83, "MP2": 2.8, "CCSD(T)": 2.84, "ZBL": 3.43, "Kr–C": 3.62, "Molière": 4.22}, "formulas'_errors_in_%_of_r²SCAN's_area": {"ZBL": 21.6, "Kr–C": 28.4, "Molière": 49.7}, "nuclear_stopping": {"P on Co": {"energy_in_the_laboratory_eV": 153, "eV_Å²": {"r²SCAN": 194.0, "ZBL": 236.0}}, "Co on P": {"energy_in_the_laboratory_eV": 290, "eV_Å²": {"r²SCAN": 370.0, "ZBL": 450.0}}}}, {"energy_eV": 300, "area_Å²": {"r²SCAN": 1.74, "LDA": 1.73, "PBE0": 1.74, "ωB97M-V": 1.75, "MP2": 1.75, "CCSD(T)": 1.75, "ZBL": 1.91, "Kr–C": 2.02, "Molière": 2.4}, "formulas'_errors_in_%_of_r²SCAN's_area": {"ZBL": 9.3, "Kr–C": 15.7, "Molière": 37.3}, "nuclear_stopping": {"P on Co": {"energy_in_the_laboratory_eV": 458, "eV_Å²": {"r²SCAN": 361.0, "ZBL": 394.0}}, "Co on P": {"energy_in_the_laboratory_eV": 871, "eV_Å²": {"r²SCAN": 686.0, "ZBL": 750.0}}}}, {"energy_eV": 1000, "area_Å²": {"r²SCAN": 0.882, "LDA": 0.877, "PBE0": 0.881, "ωB97M-V": 0.882, "MP2": 0.884, "CCSD(T)": 0.883, "ZBL": 0.905, "Kr–C": 0.958, "Molière": 1.1}, "formulas'_errors_in_%_of_r²SCAN's_area": {"ZBL": 2.6, "Kr–C": 8.7, "Molière": 25.0}, "nuclear_stopping": {"P on Co": {"energy_in_the_laboratory_eV": 1526, "eV_Å²": {"r²SCAN": 608.0, "ZBL": 624.0}}, "Co on P": {"energy_in_the_laboratory_eV": 2903, "eV_Å²": {"r²SCAN": 1160.0, "ZBL": 1190.0}}}}, {"energy_eV": 3000, "area_Å²": {"r²SCAN": 0.41, "LDA": 0.409, "PBE0": 0.41, "ωB97M-V": 0.41, "MP2": 0.41, "CCSD(T)": 0.41, "ZBL": 0.411, "Kr–C": 0.432, "Molière": 0.46}, "formulas'_errors_in_%_of_r²SCAN's_area": {"ZBL": 0.2, "Kr–C": 5.4, "Molière": 12.1}, "nuclear_stopping": {"P on Co": {"energy_in_the_laboratory_eV": 4577, "eV_Å²": {"r²SCAN": 848.0, "ZBL": 849.0}}, "Co on P": {"energy_in_the_laboratory_eV": 8708, "eV_Å²": {"r²SCAN": 1610.0, "ZBL": 1620.0}}}}]}, "electronic_states": {"about": "In r²SCAN. The screening is the energy as a share of the bare nuclei's repulsion. The spin is the excess of electrons with one spin over those with the other, or 2S. Where S² is well over S(S + 1), the determinant mixes several spin states, and its spin needn't be the true ground state's. Other methods' spins are given where their lowest configuration's differs. A dipole is positive if the second atom's end is. The next configuration's energy is over the lowest's, and is given only where one that was run lies within 1 eV. It has to differ in its numbers of σ, π, δ or φ electrons, or of doubly filled orbitals.", "values": [{"distance_Å": 0.2, "screening": 0.265, "electrons": "18 σ, 20 π, 4 δ", "spin": 0, "S²": 0.0, "highest_filled_level_eV": -5.62, "dipole_D": -5.52, "starts_tried": 6}, {"distance_Å": 0.25, "screening": 0.21, "electrons": "20 σ, 18 π, 4 δ", "spin": 2, "S²": 2.01, "highest_filled_level_eV": -4.14, "dipole_D": -4.3, "starts_tried": 12}, {"distance_Å": 0.3, "screening": 0.165, "electrons": "20 σ, 18 π, 4 δ", "spin": 2, "S²": 2.01, "highest_filled_level_eV": -3.75, "dipole_D": -4.22, "starts_tried": 12}, {"distance_Å": 0.35, "screening": 0.13, "electrons": "20 σ, 18 π, 4 δ", "spin": 2, "S²": 2.01, "highest_filled_level_eV": -1.94, "dipole_D": -3.8, "starts_tried": 17}, {"distance_Å": 0.4, "screening": 0.104, "electrons": "20 σ, 18 π, 4 δ", "spin": 2, "S²": 2.0, "highest_filled_level_eV": -5.25, "dipole_D": -0.84, "starts_tried": 12}, {"distance_Å": 0.45, "screening": 0.0836, "electrons": "19 σ, 19 π, 4 δ", "spin": 2, "S²": 2.0, "highest_filled_level_eV": -4.61, "dipole_D": 1.36, "starts_tried": 12}, {"distance_Å": 0.5, "screening": 0.0682, "electrons": "18 σ, 20 π, 4 δ", "spin": 0, "S²": 0.0, "highest_filled_level_eV": -4.85, "dipole_D": 4.79, "next_configuration_eV": 0.65, "starts_tried": 8}, {"distance_Å": 0.6, "screening": 0.0473, "electrons": "18 σ, 20 π, 4 δ", "spin": 0, "S²": 0.0, "highest_filled_level_eV": -5.56, "dipole_D": 4.1, "next_configuration_eV": 0.65, "starts_tried": 8}, {"distance_Å": 0.7, "screening": 0.0323, "electrons": "19 σ, 19 π, 4 δ", "spin": 2, "S²": 2.01, "highest_filled_level_eV": -4.53, "dipole_D": 4.03, "next_configuration_eV": 0.31, "starts_tried": 17}, {"distance_Å": 0.8, "screening": 0.021, "electrons": "20 σ, 18 π, 4 δ", "spin": 2, "S²": 2.02, "highest_filled_level_eV": -5.28, "dipole_D": 4.38, "starts_tried": 16}, {"distance_Å": 0.9, "screening": 0.0136, "electrons": "20 σ, 18 π, 4 δ", "spin": 2, "S²": 2.02, "highest_filled_level_eV": -4.82, "dipole_D": 3.2, "starts_tried": 13}, {"distance_Å": 1.0, "screening": 0.00897, "electrons": "20 σ, 18 π, 4 δ", "spin": 2, "S²": 2.02, "highest_filled_level_eV": -4.48, "dipole_D": 2.37, "next_configuration_eV": 0.61, "starts_tried": 23}, {"distance_Å": 1.1, "screening": 0.00604, "electrons": "21 σ, 17 π, 4 δ", "spin": 2, "S²": 2.01, "highest_filled_level_eV": -4.51, "dipole_D": -0.4, "spin_in_other_methods": {"Hartree–Fock": 4}, "next_configuration_eV": 0.2, "starts_tried": 17}, {"distance_Å": 1.2, "screening": 0.00399, "electrons": "21 σ, 17 π, 4 δ", "spin": 2, "S²": 2.01, "highest_filled_level_eV": -4.18, "dipole_D": 0.3, "spin_in_other_methods": {"LDA": 0, "ωB97M-V": 0, "Hartree–Fock": 4, "MP2": 0, "CCSD(T)": 0}, "next_configuration_eV": 0.08, "starts_tried": 33}, {"distance_Å": 1.3, "screening": 0.00246, "electrons": "22 σ, 16 π, 4 δ", "spin": 0, "S²": 0.0, "highest_filled_level_eV": -4.69, "dipole_D": 0.1, "spin_in_other_methods": {"Hartree–Fock": 4}, "next_configuration_eV": 0.31, "starts_tried": 32}, {"distance_Å": 1.4, "screening": 0.00137, "electrons": "22 σ, 16 π, 4 δ", "spin": 0, "S²": 0.0, "highest_filled_level_eV": -4.82, "dipole_D": 0.55, "spin_in_other_methods": {"Hartree–Fock": 4}, "next_configuration_eV": 0.31, "starts_tried": 47}, {"distance_Å": 1.5, "screening": 0.000591, "electrons": "22 σ, 16 π, 4 δ", "spin": 0, "S²": 0.0, "highest_filled_level_eV": -4.67, "dipole_D": 0.92, "spin_in_other_methods": {"PBE0": 4, "Hartree–Fock": 4}, "next_configuration_eV": 0.12, "starts_tried": 48}, {"distance_Å": 1.6, "screening": 2.87e-05, "electrons": "22 σ, 17 π, 3 δ", "spin": 2, "S²": 2.1, "highest_filled_level_eV": -4.96, "dipole_D": 1.69, "spin_in_other_methods": {"LDA": 0, "MP2": 0, "CCSD(T)": 0}, "next_configuration_eV": 0.01, "starts_tried": 37}, {"distance_Å": 1.8, "screening": -0.000652, "electrons": "21 σ, 18 π, 3 δ", "spin": 4, "S²": 6.03, "highest_filled_level_eV": -5.12, "dipole_D": 3.0, "spin_in_other_methods": {"LDA": 0, "PBE0": 2, "ωB97M-V": 2, "Hartree–Fock": 2, "CCSD(T)": 2}, "next_configuration_eV": 0.02, "starts_tried": 42}, {"distance_Å": 2.0, "screening": -0.000926, "electrons": "21 σ, 18 π, 3 δ", "spin": 4, "S²": 6.06, "highest_filled_level_eV": -5.19, "dipole_D": 3.44, "spin_in_other_methods": {"LDA": 2, "ωB97M-V": 2, "Hartree–Fock": 2}, "next_configuration_eV": 0.08, "starts_tried": 37}]}, "convergence_with_the_basis": [{"distance_Å": 0.3, "r²SCAN_eV": {"double_zeta": 3236.5, "triple_zeta": 3199.5, "quadruple_zeta": 3197.0}, "triple_over_quadruple_in_%": 0.1}, {"distance_Å": 0.7, "r²SCAN_eV": {"double_zeta": 272.4, "triple_zeta": 269.2, "quadruple_zeta": 269.0}, "triple_over_quadruple_in_%": 0.1}, {"distance_Å": 1.1, "r²SCAN_eV": {"double_zeta": 32.71, "triple_zeta": 32.02, "quadruple_zeta": 31.98}, "triple_over_quadruple_in_%": 0.1}, {"distance_Å": 1.5, "r²SCAN_eV": {"double_zeta": 2.537, "triple_zeta": 2.297, "quadruple_zeta": 2.293}, "triple_over_quadruple_in_%": 0.2}], "against_VASP": {"about": "How close VASP's PAW files can come. These are other runs than those above: r²SCAN without spin and with Fermi smearing of 0.3 eV, for the pair and its atoms, so that both codes treat spin and occupations alike. The values are free energies. VASP had its PBE-made files, a cubic box of 11 Å and the stated cutoff. Its error is against PySCF with all electrons, and includes those of its frozen cores, its overlapping spheres, its cutoff and its box, and that of PySCF's basis. The box's reached 3.5% in tests with Cs, at 3 eV. VASP's error is given as a percentage only where the all-electron repulsion is over 3 eV. A null is a run that didn't converge or finish, as VASP's may not where its spheres overlap far.", "values": [{"distance_Å": 0.8, "all_electrons_eV": 150.3, "VASP_eV": {"P and Co at 400 eV": 73.05, "P and Co_pv at 400 eV": 87.62, "P_h and Co_sv_GW at 900 eV": 85.01}, "error_in_%": {"P and Co at 400 eV": -51.4, "P and Co_pv at 400 eV": -41.7, "P_h and Co_sv_GW at 900 eV": -43.5}}, {"distance_Å": 0.9, "all_electrons_eV": 85.31, "VASP_eV": {"P and Co at 400 eV": 47.16, "P and Co_pv at 400 eV": 52.76, "P_h and Co_sv_GW at 900 eV": 57.17}, "error_in_%": {"P and Co at 400 eV": -44.7, "P and Co_pv at 400 eV": -38.2, "P_h and Co_sv_GW at 900 eV": -33.0}}, {"distance_Å": 1.0, "all_electrons_eV": 49.52, "VASP_eV": {"P and Co at 400 eV": 31.77, "P and Co_pv at 400 eV": 33.75, "P_h and Co_sv_GW at 900 eV": 39.07}, "error_in_%": {"P and Co at 400 eV": -35.9, "P and Co_pv at 400 eV": -31.8, "P_h and Co_sv_GW at 900 eV": -21.1}}, {"distance_Å": 1.1, "all_electrons_eV": 29.03, "VASP_eV": {"P and Co at 400 eV": 21.69, "P and Co_pv at 400 eV": 22.39, "P_h and Co_sv_GW at 900 eV": 25.74}, "error_in_%": {"P and Co at 400 eV": -25.3, "P and Co_pv at 400 eV": -22.9, "P_h and Co_sv_GW at 900 eV": -11.3}}, {"distance_Å": 1.2, "all_electrons_eV": 16.27, "VASP_eV": {"P and Co at 400 eV": 14.03, "P and Co_pv at 400 eV": 14.34, "P_h and Co_sv_GW at 900 eV": 15.5}, "error_in_%": {"P and Co at 400 eV": -13.8, "P and Co_pv at 400 eV": -11.9, "P_h and Co_sv_GW at 900 eV": -4.7}}, {"distance_Å": 1.3, "all_electrons_eV": 8.0, "VASP_eV": {"P and Co at 400 eV": 7.737, "P and Co_pv at 400 eV": 7.964, "P_h and Co_sv_GW at 900 eV": 7.902}, "error_in_%": {"P and Co at 400 eV": -3.3, "P and Co_pv at 400 eV": -0.4, "P_h and Co_sv_GW at 900 eV": -1.2}}, {"distance_Å": 1.4, "all_electrons_eV": 2.633, "VASP_eV": {"P and Co at 400 eV": 2.902, "P and Co_pv at 400 eV": 3.057, "P_h and Co_sv_GW at 900 eV": 2.641}}, {"distance_Å": 1.5, "all_electrons_eV": -0.803, "VASP_eV": {"P and Co at 400 eV": -0.502, "P and Co_pv at 400 eV": -0.438, "P_h and Co_sv_GW at 900 eV": -0.787}}, {"distance_Å": 1.6, "all_electrons_eV": -2.922, "VASP_eV": {"P and Co at 400 eV": -2.715, "P and Co_pv at 400 eV": -2.71, "P_h and Co_sv_GW at 900 eV": -2.905}}, {"distance_Å": 1.8, "all_electrons_eV": -4.748, "VASP_eV": {"P and Co at 400 eV": -4.681, "P and Co_pv at 400 eV": -4.687, "P_h and Co_sv_GW at 900 eV": -4.732}}, {"distance_Å": 2.0, "all_electrons_eV": -4.893, "VASP_eV": {"P and Co at 400 eV": -4.862, "P and Co_pv at 400 eV": -4.863, "P_h and Co_sv_GW at 900 eV": -4.88}}]}, "notes_on_the_results": {"doubts": ["At 1.8 Å a coupled-cluster amplitude is over 0.25, so one determinant describes the pair poorly, and MP2 and CCSD(T) are less sure there.", "At 1.2, 1.3, 1.4, 1.5, 1.6 Å MP2 is over 1.5 eV and over 10% from CCSD(T), so its second order isn't enough there."]}, "run_times": ["a free atom's levels in PySCF, in r²SCAN and then Hartree–Fock, to choose its frozen core, 2 runs (1 atoms): 3 to 7 s each on 16 vCPUs (AMD EPYC).", "all-electron runs of a free atom in PySCF: a search of its configurations in r²SCAN, and then LDA, PBE0, ωB97M-V, Hartree–Fock, MP2 and CCSD(T), 2 runs (1 atoms): 10 to 148 s each on 16 vCPUs (AMD EPYC).", "all-electron runs of the pair at each distance in PySCF: a search of its configurations in r²SCAN, and then LDA, PBE0, ωB97M-V, Hartree–Fock, MP2 and CCSD(T) (2 atoms): 3,804 s on 16 vCPUs (AMD EPYC).", "a search of the pair's configurations, in all-electron Hartree–Fock in PySCF (2 atoms): 686 s on 16 vCPUs (AMD EPYC).", "all-electron runs of a free atom in PySCF, from each high-spin filling of its s and d orbitals: r²SCAN, LDA, PBE0, ωB97M-V, Hartree–Fock, MP2 and CCSD(T) (1 atoms): 153 s on 16 vCPUs (Intel Xeon).", "all-electron r²SCAN single points without spin in PySCF, of the pair and its atoms (2 atoms): 86 s on 16 vCPUs (AMD EPYC)."]}